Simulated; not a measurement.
{"formula": "Cs2PdI2Br4", "space_group": "I4/mmm", "property": "lattice thermal conductivity", "of": {"temperature_K": 600}, "method": {"name": "the phonons' Boltzmann equation with three-phonon, four-phonon and isotope scattering, and wave-like tunnelling between branches, on forces from r²SCAN+rVV10", "program": "The DFT code, phono3py 4.13 and FourPhonon 1.3, with our own scripts for the force constants", "known_error": "In our tests near 300 K, some in PBEsol, crystals that were too anharmonic for this method or had imaginary modes came out at 0.3 to 4 times the measured value."}, "notes": ["Wavevectors q are in the reciprocal axes of the conventional cell.", "The values leave out spin–orbit coupling.", "The remaining notes are on the crystal's structure and ground state.", "With spin–orbit coupling a gap in r²SCAN+rVV10 is usually too narrow, so it needn't be nearer the real one than the gap without."], "caution": "Some of these results are doubtful; see the notes after them.", "values": {"conductivity_W_per_m_K": null}, "structure": {"cell": {"a": 8.414, "c": 8.887}, "sites": [["Cs", "4d", 0, 0.5, 0.25], ["Pd", "2a", 0, 0, 0], ["I", "4e", 0, 0, 0.3382], ["Br", "8h", 0.2066, 0.2066, 0]], "relaxed_in": "r²SCAN+rVV10", "starting_structure": "a calculated one from the Materials Project"}, "ground_state": {"method": "r²SCAN+rVV10", "program": "dft", "energy_above_hull_meV_per_atom": 0, "magnetic_order": "none"}, "notes_on_the_results": {"notes": ["The conductivity isn't settled, since in displacements as large as thermal motion's at 600 K the cubic forces are 32.2% of the harmonic ones, and we trust force constants of the lattice at rest only up to 30%. The fitted force constants give no imaginary phonon.", "Its phonons' widths are on average 18.7% of their frequencies, counting none as over 100%, where we trust this perturbation theory only up to 8%. Without four-phonon scattering, whose calculated rates are unsure once they are so high, the mean width would be 8.9%. The solution itself came to 0.28 W/(m K), as a mean over directions. That and the figures below may be far off, and count as no values. In our tests, crystals that were too anharmonic mostly came out at 0.4 to 0.9 times their measured conductivities, but CuI at 4 times. The force constants were fitted to the forces in 86 randomly displaced supercells, with Born charges found by perturbation theory with r²SCAN.", "By direction, the solution came to 0.27 W/(m K) in the plane of a and b, and 0.30 along c.", "The heat capacity is 1.18 MJ/(m³ K). In displacements as large as classical thermal motion's, the cubic forces are 32% of the harmonic ones. The strongest bonds set that figure, which says little of a loosely held atom. Over all the modes, most of which carry little heat, the phonons' widths are on average 18.7% of their frequencies, and would be 8.9% without four-phonon scattering. Four-phonon collisions make 31% of the scattering of those that carry the heat.", "Half of the heat is carried by phonons below 26 cm⁻¹, and nine tenths below 52, in a spectrum that reaches 258 and whose widest gap runs from 192 to 253. Half is carried by free paths of over 2.1 nm, in modes that hold 2.1% of the heat capacity. Half is carried by phonons that are faster than 1.4 km/s, and half by those that live longer than 1.4 ps. These medians follow whichever modes still carry the heat, so more scattering can raise them.", "By frequency, in steps of 10 cm⁻¹ from zero, the shares of the heat are 9, 28, 22, 17, 13, 5 and 3%, with 3% above 70. By branch, counted from the lowest at each wavevector, the first 6 carry 24, 25, 20, 4, 5 and 4%, and the other 21 together 17%.", "These are the 8 modes with the largest shares of the heat on this mesh of 1,134 wavevectors, each with its number of equivalent wavevectors, its frequency, speed and lifetime, and their joint share: branch 3 at q = (1/9, 0, 0), ×4, 10 cm⁻¹, 2.3 km/s, 14 ps, 3.9%; branch 2 at q = (1/9, 0, 0), ×4, 9 cm⁻¹, 1.9 km/s, 14 ps, 2.7%; branch 3 at q = (1/9, 0, 1/7), ×8, 16 cm⁻¹, 2.5 km/s, 3.1 ps, 2.2%; branch 3 at q = (1/9, 1/9, 0), ×4, 18 cm⁻¹, 2.8 km/s, 5.6 ps, 2.1%; branch 1 at q = (2/9, 1/9, 0), ×8, 11 cm⁻¹, 2.2 km/s, 4.6 ps, 1.7%; branch 1 at q = (1/9, 0, 1/7), ×8, 10 cm⁻¹, 1.7 km/s, 4.9 ps, 1.6%; branch 3 at q = (1/9, 1/9, 1/7), ×8, 19 cm⁻¹, 2.3 km/s, 3.2 ps, 1.6%; branch 2 at q = (1/9, 0, 1/7), ×8, 10 cm⁻¹, 1.6 km/s, 5.3 ps, 1.6%. The modes nearest Γ also stand for the longer waves that the mesh misses, so their shares, and those of the lowest frequencies, depend on the mesh. The four-phonon rates are sampled at random, so the lifetime and share of a mode that is scattered mostly that way can be far off.", "It would be 30% higher without four-phonon scattering, the same with one isotope of each element, and the same by relaxation times, which treat every collision as resisting the flow. Tunnelling between modes gives 49% of it, or 0.14 W/(m K), which is left out of the shares of the heat above. Our own correction for the longest sound waves, which phono3py's mesh samples poorly, gives 4% of the conductivity. In grains of 100 nm, whose walls scatter every phonon, it is 0.27 W/(m K), or 96% as much. That includes 0.14 W/(m K) of tunnelling, which was calculated again with the walls' scattering added to the modes' widths. Of the heat in those grains, tunnelling aside, half is carried below 26 cm⁻¹ and nine tenths below 53, and the lowest three branches carry 68%. With tunnelling, the conductivity within such a grain is 0.26 W/(m K) along a, 0.26 along b and 0.29 along c. Tunnelling isn't calculated again for the mean values without four-phonon scattering and with one isotope of each element, but is held at 0.14 W/(m K).", "By the fitted force constants, the lowest optical mode at Γ is 29 cm⁻¹, with 69% of its kinetic energy on Cs and 31% on Br; and the lowest mode of the waves that double the cell, at q = (1/2, 1/2, 0), is 21 cm⁻¹, moving the atoms mostly along c, with 49% of its kinetic energy on I, 27% on Br and 19% on Cs. Under 40 cm⁻¹ the fit can be off by tens of cm⁻¹, and can hide a weak instability. A mode can be low because its atoms are heavy, so these shares needn't show which atom is held most loosely.", "At 600 K its phonons are strongly damped. Heat then also shifts their frequencies, which is left out, and can change the value by a third or more.", "A separate calculation of its harmonic spectrum, by frozen waves, found no imaginary mode at its own wavevectors.", "The remaining notes are on the crystal's structure and ground state.", "The crystal's relaxation began in space group C2/m with 9 atoms in the primitive cell, and ended within 0.03 Å of the higher symmetry of space group I4/mmm.", "In our tests on compounds of Rh, Ir, Pd, Pt or Au with oxygen or a halogen, so narrow a gap in r²SCAN+rVV10 was typically 45 to 65% narrower than HSE06's, which may itself be too wide."]}, "run_times": {"this_property": ["Drawing of randomly displaced supercells: 1 s on 4 vCPUs (AMD EPYC).", "r²SCAN+rVV10 single point, 90 runs: from 7 s (27 atoms, 2×2×2 k-mesh) to 32 s (45 atoms, 12 k-points) on 16 vCPUs, summing to 25 min.", "r²SCAN DFPT permittivity and Born charges with their ground state (9 atoms, 72 k-points, 8×8×8 k-mesh for the density and further k-points of its own for the field's response): 3.3 min on 16 vCPUs (AMD EPYC).", "phono3py and FourPhonon, phonon Boltzmann transport with three-phonon scattering and randomly sampled four-phonon processes, after a fit of force constants to given forces (9 atoms, 1,134 three-phonon q-points): 5.2 min on 16 vCPUs (Intel Xeon).", "Together these used 9.0 vCPU-hours."]}}